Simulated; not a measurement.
{"formula": "Sc2CuAg", "space_group": "P4/mmm", "property": "orbital make-up of the electronic states", "method": {"name": "r²SCAN, with Löwdin's projections of the states", "program": "our DFT code", "known_error": "In our tests on 61 crystals, our DFT code and VASP agreed within 0.05 eV on a centre and 1 point on a share nine times in ten, but another choice of orbitals often changes a share by 10 to 60% of itself, and typically moves a centre by 0.1 eV, or by 0.3 for an early metal's d and 0.7 for a metal's p."}, "notes": ["Our DFT code projects the states on free atoms' orbitals, made orthogonal by Löwdin's method, and our own script averages over energy, so counts and shares are approximate.", "A shell's centre is the mean energy of the middle 80% of its filled states, over all its element's atoms, and its marks are the means around their 10% and 90% points. Its count includes its share of the bonds, so a formally empty shell has one too.", "Energies are from the Fermi level, and states are counted down to −12 eV, or −17 for Sc 3d. A shell may have gaps between its marks, so its centre is a mean and needn't be a level. Weight in a distant band can pull a mark far out, and the centre too.", "Densities of states are of both spins, and are converged to about 5%, except beside narrow peaks and in dips. Those at the Fermi level are averaged over about 0.1 eV, so beside a steep edge they take in its tail.", "The rest of the states lies in shells that aren't named, such as most elements' outer s, or in no orbital, as between the atoms. Most metals' empty p shells aren't projected on, so their neighbours' counts and shares take in part of that weight.", "The d shell of Sc is wide enough to take in part of the neighbours' states, so its weight in the filled states and at the Fermi level can be too high."], "caution": "The crystal's structure or ground state is in some doubt; see the notes after the results.", "structure": {"cell": {"a": 4.71, "c": 3.34}, "sites": [["Sc", "2e", 0, 0.5, 0.5], ["Cu", "1a", 0, 0, 0], ["Ag", "1c", 0.5, 0.5, 0]], "relaxed_in": "r²SCAN", "starting_structure": "a calculated one from the Alexandria database"}, "values": {"filled_shells": {"Sc 3d": {"electrons_per_atom": 1.9, "centre_eV": -1.76, "lower_mark_eV": -4.9, "upper_mark_eV": -0.2}, "Cu 3d": {"electrons_per_atom": 9.7, "centre_eV": -3.14, "lower_mark_eV": -3.5, "upper_mark_eV": -2.6}, "Ag 4d": {"electrons_per_atom": 9.7, "centre_eV": -5.6, "lower_mark_eV": -6.0, "upper_mark_eV": -5.0}}, "states_at_the_fermi_level_per_eV_per_atom": 0.66, "mean_states_per_eV_per_atom_in_ranges_from_the_fermi_level": {"−1.5 to 0 eV": 0.59, "−0.3 to 0 eV": 0.65, "0 to 0.3 eV": 0.71, "0 to 1.5 eV": 1.03}, "shares_at_the_fermi_level_percent": {"Sc 3d": 63, "Cu 3d": 4, "Ag 4d": 2, "the rest": 30}, "states_at_the_fermi_level_per_eV_per_atom_of_its_element": {"Sc 3d": 0.84, "Cu 3d": 0.11, "Ag 4d": 0.058}}, "ground_state": {"method": "r²SCAN", "program": "our DFT code", "energy_above_hull_meV_per_atom": 27, "magnetic_order": "none"}, "notes_on_the_results": {"notes": ["Within 1.5 eV of the Fermi level the density of states, per eV and atom and averaged over about 0.1 eV, is highest (2.36) at +0.60 eV. It stays above half of that from +0.48 to +0.72 eV. Within 1.5 eV of the Fermi level it is lowest (0.13) at +0.95 eV.", "The remaining notes are on the crystal's structure and ground state.", "Another structure of this formula, one from Alexandria in space group P4/mmm too but with its atoms arranged differently, lies 26 meV per atom below the crystal."]}, "run_times": {"this_property": ["Our DFT code, r²SCAN single point with density of states (4 atoms, 704 k-points, 3,920-point k-mesh for the density of states): 54 s on 4 vCPUs (Intel Xeon)."]}}